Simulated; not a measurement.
{"formula": "Zn3MnF8", "space_group": "Cm", "property": "lattice thermal conductivity", "of": {"temperature_K": 300}, "method": {"name": "the phonons' Boltzmann equation with three-phonon, four-phonon and isotope scattering but none by spins, and wave-like tunnelling between branches, on forces from r²SCAN+U", "program": "The DFT code, phono3py 4.13 and FourPhonon 1.3, with our own scripts for the force constants", "known_error": "In our tests near 300 K, some in PBEsol, crystals that were too anharmonic for this method or had imaginary modes came out at 0.3 to 4 times the measured value."}, "notes": ["The crystal is taken as perfectly ordered, and any mixing of its elements on one kind of site, as in a solid solution, would usually lower the conductivity, and greatly if their masses differ widely.", "An element's sites are numbered in the order in which the structure lists them.", "Wavevectors q are in the reciprocal axes of the conventional cell.", "The remaining notes are on the crystal's structure and ground state.", "In our tests on five chlorides and bromides, the gap in r²SCAN with a U was up to 1.5 eV too narrow. We have tested no fluoride, whose gap may be several eV too narrow.", "r²SCAN+U can choose the wrong magnetic order, or give one to a crystal that really has none."], "caution": "Some of these results are doubtful; see the notes after them.", "values": {"conductivity_W_per_m_K": null}, "structure": {"cell": {"a": 12.852, "b": 3.978, "c": 6.709, "beta": 104.51}, "sites": [["Zn", "2a", 0, 0, 0], ["Zn", "2a", 0.1059, 0, 0.5871], ["Zn", "2a", 0.2987, 0, 0.985], ["Mn", "2a", 0.4053, 0, 0.569], ["F", "2a", 0.0502, 0, 0.2924], ["F", "2a", 0.1366, 0, 0.9122], ["F", "2a", 0.264, 0, 0.6688], ["F", "2a", 0.3263, 0, 0.2761], ["F", "2a", 0.464, 0, 0.9376], ["F", "2a", 0.5753, 0, 0.5931], ["F", "2a", 0.8373, 0, 0.9783], ["F", "2a", 0.9462, 0, 0.6495]], "relaxed_in": "r²SCAN+U (U = 1.7 eV on Mn)", "starting_structure": "a calculated one from the Alexandria database"}, "ground_state": {"method": "r²SCAN+U", "program": "dft", "energy_above_hull_meV_per_atom": 69, "magnetic_order": "antiferromagnetic"}, "notes_on_the_results": {"notes": ["The conductivity isn't settled, since at 300 K the calculated widths of its phonons are on average 11.7% of their frequencies, and we trust this perturbation theory only up to 8%. Without four-phonon scattering, whose calculated rates are unsure once they are so high, the mean width would be 7.4%. The fitted force constants give no imaginary phonon.", "The solution itself came to 1.39 W/(m K), as a mean over directions. That and the figures below may be far off, and count as no values. In our tests, crystals that were too anharmonic mostly came out at 0.4 to 0.9 times their measured conductivities, but CuI at 4 times. The force constants were fitted to the forces in 70 randomly displaced supercells, with Born charges found by perturbation theory with PBEsol+U, on the crystal as relaxed in that, with a U of 3.9 eV on Mn.", "By direction, the solution came to 1.34 W/(m K) along a, 1.64 along b and 1.15 along c, and its principal values are 1.14, 1.39 and 1.64. The lowest lies 13° from c.", "The forces are those of the antiferromagnetic state that was calculated, at 0 K. Its spins then have less symmetry than the crystal, so the fit averages the force constants over their domains, and misses the harmonic forces by 0.7%. Heat that the spins carry is left out, and so is their scattering of phonons. That scattering would lower the lattice's part, above all where the spins are disordered. In our test at 300 K, MnF₂, MnO and MnTe, and NiO and Fe₂O₃ with a U, came out at 0.7 to 1.4 times their measured conductivities, but Cr₂O₃ at 3.4 times.", "The heat capacity is 2.61 MJ/(m³ K). In displacements as large as classical thermal motion's, the cubic forces are 23% of the harmonic ones. The strongest bonds set that figure, which says little of a loosely held atom. Over all the modes, most of which carry little heat, the phonons' widths are on average 11.7% of their frequencies, and would be 7.4% without four-phonon scattering. Four-phonon collisions make 33% of the scattering of those that carry the heat.", "Half of the heat is carried by phonons below 41 cm⁻¹, and nine tenths below 231, in a spectrum that reaches 619 and whose widest gap runs from 502 to 552. Half is carried by free paths of over 7.4 nm, in modes that hold 0.78% of the heat capacity. Half is carried by phonons that are faster than 2.2 km/s, and half by those that live longer than 2.2 ps. These medians follow whichever modes still carry the heat, so more scattering can raise them.", "By frequency, in steps of 50 cm⁻¹ from zero, the shares of the heat are 60, 14, 7, 7, 3, 3 and 3%, with 3% above 350. By branch, counted from the lowest at each wavevector, the first 6 carry 27, 33, 11, 1, 1 and 1%, and the other 30 together 27%.", "These are the 8 modes with the largest shares of the heat on this mesh of 910 wavevectors, each with its number of equivalent wavevectors, its frequency, speed and lifetime, and their joint share: branch 2 at q = (0, 1/13, 0), ×2, 11 cm⁻¹, 1.9 km/s, 73 ps, 3.6%; branch 1 at q = (1/5, 0, 0), ×2, 9 cm⁻¹, 1.6 km/s, 120 ps, 3.1%; branch 2 at q = (1/5, 0, 0), ×2, 10 cm⁻¹, 3.5 km/s, 22 ps, 2.6%; branch 2 at q = (1/5, 1/13, 0), ×4, 23 cm⁻¹, 2.8 km/s, 14 ps, 2.3%; branch 3 at q = (1/5, 0, 0), ×2, 29 cm⁻¹, 5.3 km/s, 8.1 ps, 2.2%; branch 1 at q = (1/5, 1/13, 0), ×4, 15 cm⁻¹, 2.6 km/s, 12 ps, 1.7%; branch 3 at q = (1/5, 1/13, 0), ×4, 41 cm⁻¹, 4.6 km/s, 2.9 ps, 1.3%; branch 1 at q = (0, 1/13, 0), ×2, 10 cm⁻¹, 1.7 km/s, 30 ps, 1.1%. The modes nearest Γ also stand for the longer waves that the mesh misses, so their shares, and those of the lowest frequencies, depend on the mesh. The four-phonon rates are sampled at random, so the lifetime and share of a mode that is scattered mostly that way can be far off.", "It would be 36% higher without four-phonon scattering, the same with one isotope of each element, and the same by relaxation times. Tunnelling between modes gives 44% of it, or 0.61 W/(m K), which is left out of the shares of the heat above. Our own correction for the longest sound waves, which phono3py's mesh samples poorly, gives 6% of the conductivity. In grains of 100 nm, whose walls scatter every phonon, it is 1.28 W/(m K), or 92% as much. That includes 0.61 W/(m K) of tunnelling, which was calculated again with the walls' scattering added to the modes' widths. Of the heat in those grains, tunnelling aside, half is carried below 46 cm⁻¹ and nine tenths below 260, and the lowest three branches carry 66%. With tunnelling, the conductivity within such a grain is 1.21 W/(m K) along a, 1.51 along b and 1.08 along c. Tunnelling isn't calculated again for the mean values without four-phonon scattering and with one isotope of each element, but is held at 0.61 W/(m K).", "By the fitted force constants, the lowest optical mode at Γ is 71 cm⁻¹, moving the atoms mostly along b, with 62% of its kinetic energy on Zn (29% on Zn3 and 28% on Zn2) and 29% on F (12% on F4); and the lowest mode of the waves that double the cell, at q = (0, 0, 1/2), is 25 cm⁻¹, moving the atoms mostly along b, with 51% of its kinetic energy on Zn (21% on Zn3 and 16% on Zn1), 37% on F and 13% on Mn. Under 40 cm⁻¹ the fit can be off by tens of cm⁻¹, and can hide a weak instability. A mode can be low because its atoms are heavy, so these shares needn't show which atom is held most loosely.", "At 300 K its phonons are strongly damped. Heat then also shifts their frequencies, which is left out, and can change the value by a third or more.", "A separate calculation of its harmonic spectrum, by frozen waves, found no imaginary mode at its own wavevectors."]}, "run_times": {"this_property": ["Drawing of randomly displaced supercells: 2 s on 4 vCPUs (AMD EPYC).", "r²SCAN+U single point, 74 runs (spin-polarised): from 8 s (72 atoms, 2 k-points) to 71 s (120 atoms, 2×2×2 k-mesh) on 16 vCPUs (AMD EPYC), summing to 32 min.", "PBEsol+U single point, 2 runs (24 atoms, spin-polarised): 13 s (36 k-points) and 25 s (120 k-points) on 16 vCPUs (AMD EPYC).", "PBEsol+U relaxation (24 atoms, 36 k-points, spin-polarised, 5 steps): 18 s on 16 vCPUs (AMD EPYC).", "PBEsol+U single point with band energies, 2 runs (24 atoms, 120 k-points, spin-polarised): 37 s (bands at 29 k-points) and 69 s (bands at 140 k-points) on 16 vCPUs (AMD EPYC).", "PBEsol+U DFPT permittivity and Born charges with their ground state (24 atoms, 36 k-points, further k-points of its own for the field's response, spin-polarised): 56 s on 16 vCPUs (AMD EPYC).", "phono3py and FourPhonon, phonon Boltzmann transport with three-phonon scattering and randomly sampled four-phonon processes, after a fit of force constants to given forces (12 atoms, 910 three-phonon q-points): 10 min on 16 vCPUs (AMD EPYC).", "Together these used 12 vCPU-hours."]}}